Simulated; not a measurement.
{"formula": "Ba5Au6", "space_group": "Cmmm", "property": "optical response and colour of a metal", "method": {"name": "r²SCAN", "program": "dft", "known_error": "In our tests on 21 metals, its reflectance near 633 nm missed the measured one by 4 percentage points in the median, but by 19 to 28 in copper, TiN and AuAl₂, and in an earlier test by 38 in VN."}, "notes": ["The spectrum is that of independent particles, without local fields or spin–orbit coupling. The free electrons' damping isn't calculated, but taken as 0.1 eV. The transitions between bands are smeared by 0.1 eV, and their lifetimes, which would smooth peaks and dips, are left out.", "A reflectance is a flat surface's at normal incidence, and the colour is that of its mirror reflection in daylight. They and ε are means over polarisations. The film is free-standing and has that mean ε, and the sunlight is AM1.5G. The sphere is far smaller than the wavelength, and a value for a range is a mean over photon energy.", "r²SCAN puts the filled d bands of Au too high, so any transitions from them begin too low, in a true metal by some tenths of an eV.", "The lowest plasmon is taken as the first energy at which ε₁ rises through zero with an ε₂ under 2, or under 5 if that zero is sharp. The strongest peak of energy loss can lie far higher."], "structure": {"cell": {"a": 4.791, "b": 33.473, "c": 4.462}, "sites": [["Ba", "2a", 0, 0, 0], ["Ba", "4i", 0, 0.3858, 0], ["Ba", "4j", 0, 0.1992, 0.5], ["Au", "4i", 0, 0.2788, 0], ["Au", "4j", 0, 0.0934, 0.5], ["Au", "4j", 0, 0.4584, 0.5]], "relaxed_in": "r²SCAN", "starting_structure": "a calculated one from the Alexandria database"}, "values": {"unscreened_plasma_energy_of_free_electrons_eV": 3.16, "least_unscreened_plasma_energy_over_polarisations_eV": 2.27, "polarisation_of_plasmon_and_onset": "along a", "lowest_plasmon_eV": 7.06, "interband_onset_eV": null, "reflectance_percent": {"450 nm": 37, "550 nm": 38, "633 nm": 50, "650 nm": 53}, "permittivity_at_633_nm": {"ε1": -3.4, "ε2": 8.3}, "interband_ε2": {"0.5 eV": 31, "0.75 eV": 18, "1 eV": 16, "1.25 eV": 15, "1.5 eV": 18, "2 eV": 8.0, "3 eV": 6.4, "5 eV": 4.9}, "plasmonic_quality_−ε1/ε2_at_633_nm": 0.41, "colour_CIELAB": {"L*": 70, "a*": 8, "b*": 5, "C*": 10}, "sunlight_absorbed_by_an_opaque_piece_percent": 50, "daylight_through_a_10_nm_film_percent": 49, "width_of_hyperbolic_range_eV": 0.0, "absorption_of_a_small_sphere_in_water_um2_per_um3": {"400 to 700 nm": 30, "700 to 1350 nm": 9.2}, "mean_interband_ε2_from_800_to_2500_nm": 18}, "ground_state": {"method": "r²SCAN", "program": "dft", "energy_above_hull_meV_per_atom": 3, "magnetic_order": "none"}, "notes_on_the_results": {"notes": ["The free electrons' plasma energy is 3.16 eV (3.8 along a, 2.3 along b and 3.3 along c). The plasmon is given for light polarised along a, where the crystal conducts best. That polarisation's ε₁ first rises through zero at 1.14 eV, but with an ε₂ of 16 that is too damped to count as a plasmon. The lowest zero that is sharp, or has little loss, is the plasmon at 7.06 eV. By axis, the lowest plasmons are: 7.06 eV (a zero at 1.14 eV is too damped) along a, 7.13 eV (a zero at 1.23 eV is too damped) along b and 7.90 eV (a zero at 2.30 eV is too damped) along c.", "Up to 8 eV, the mean ε₂ of the transitions between bands has a local peak of 5.9 at 4.3 eV. For light polarised along a, the ε₂ of the transitions between bands is already over 1 at 0.3 eV, the lowest energy that is looked at, so no onset is given. A clear window, in which it stays under 1 just above the plasmon, is looked for only where the plasmon lies under 5 eV.", "At 633 nm, depending on the polarisation, it reflects 52% along a, 52% along b and 46% along c, a contrast of 6 points.", "Between 0.5 and 5 eV, a small sphere of it in water absorbs with its most prominent peak at 3.68 eV, where its cross-section for each volume is 46 μm² per μm³ and ε is −0.70 + 5.0i for the polarisation that absorbs most. By 5 eV that cross-section has risen further, to 74. The sphere's plasmon needs ε₁ near −3.5 and a small ε₂.", "From 4.12 eV to 5.70 eV, ε₁ is negative for one polarisation and positive for another, and that is the widest of several such stretches. But to count as hyperbolic it has to be larger in size than ε₂ in both, and no such range is 0.05 eV wide. Within that stretch it comes nearest at 4.84 eV, where ε is −1.6 + 4.6i along a, −0.81 + 5.2i along b and 3.0 + 6.0i along c."]}, "run_times": {"this_property": ["r²SCAN single point with independent-particle optics (11 atoms, 168 k-points, 84-point k-mesh for the optics, 205 bands, k·p interpolation between the k-points): 3.0 min on 4 vCPUs (AMD EPYC)."]}}